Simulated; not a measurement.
{"formula": "Pt2MnAl", "space_group": "P4/mmm", "property": "magnetic moments under pressure", "method": {"name": "r²SCAN, from cells of slightly less and more volume with the shape and atoms relaxed, at 0 K", "program": "dft", "known_error": "In our tests of r²SCAN on three strongly magnetic metals, the net moment's fall with pressure was within 12% of the measured one in two of them, but three times too small in YFe₂, and in 29 crystals whose d ln m/d ln V was 1 or more, another meta-GGA found no magnetic order in half, and typically differed by a factor of two in the rest."}, "notes": ["The values leave out spin–orbit coupling.", "The remaining notes are on the crystal's structure and ground state.", "r²SCAN can give a metal moments that are too large, or that the real one lacks, and can choose the wrong order."], "structure": {"cell": {"a": 2.845, "c": 7.172}, "sites": [["Pt", "2g", 0, 0, 0.2649], ["Mn", "1c", 0.5, 0.5, 0], ["Al", "1d", 0.5, 0.5, 0.5]], "relaxed_in": "r²SCAN", "starting_structure": "a calculated one from the Alexandria database"}, "values": {"log_moment_slope_with_log_volume": 0.46, "hydrostatic_bulk_modulus_GPa": 186}, "ground_state": {"method": "r²SCAN", "program": "dft", "energy_above_hull_meV_per_atom": 4, "magnetic_order": "antiferromagnetic"}, "notes_on_the_results": {"notes": ["With 2% less and more volume (steps of 0.02 in ln V), and the shape and atoms relaxed, in the same magnetic order, the pressure changes by +3.92 and −3.54 GPa, which is a bulk modulus of 186 GPa. Each 1% of volume changes a by 0.37% and c by 0.27%.", "The integral of the spin density's size, which is 1.11 μB per atom, changes by −0.94% when squeezed and by +0.91% when stretched, so d ln m/d ln V is 0.46."]}, "run_times": {"this_property": ["r²SCAN relaxation in a fixed cell, 7 runs (8 atoms, 800 k-points, spin-polarised): from 8 s to 39 s (both of those: 3 steps) on 16 vCPUs, summing to 2.4 min."]}}